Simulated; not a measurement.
{"formula": "Na2SeS", "space_group": "P-6m2", "property": "relaxed structure and formation energy", "method": {"name": "r²SCAN", "program": "dft", "known_error": "On compounds other than oxides and halides in our tests, it missed measured formation enthalpies by 0.06 eV per atom and volumes by 1.6% on average. Its competing phases and elements may have used any of our builds. Put on one zero, their energies agreed within 0.13 meV per atom in nine of ten, but about one magnetic run in fifty ended in another state."}, "notes": ["A learned potential took the relaxation's first steps, and DFT finished it. No distortion of lower symmetry was looked for, except any that an order of spins or orbitals brings, so the crystal may be unstable against one.", "The hull is built from a list of measured and predicted phases of these elements, in the same method. Most of those were relaxed by a learned potential and then loosely by DFT, which in a few left the potential's cell as it was.", "A label such as Na1 counts that element's sites, in the structure's order.", "The formation energy is relative to bcc Na, trigonal Se and orthorhombic S₈.", "Our list of phases has no other structure of this formula, so none was compared.", "The gap in r²SCAN is typically 20 to 30% too narrow, by our tests."], "values": {"formation_energy_eV_per_atom": -0.996, "energy_above_hull_meV_per_atom": 6, "cohesive_energy_eV_per_atom": 2.9, "band_gap_eV": 1.13, "gap_is_direct": true, "least_direct_gap_eV": 1.13, "density_g_per_cm3": 2.76, "volume_Å3_per_atom": 23.63, "magnetic_order": "none", "dimensions_of_bonding": 3, "is_polar": false, "nearest_neighbours_Å": {"S–S": 2.16, "Se–Se": 2.44, "Na–S": 2.85, "Na–Se": 2.9}, "neighbours": {"Na1": "6 S at 2.85 Å", "Na2": "6 Se at 2.90 Å", "Na3": "3 S at 3.01 Å and 3 Se at 3.02 Å [NaS₃Se₃ octahedron, angles 82 to 98°]", "Se": "1 Se at 2.44 Å and 6 Na (3 at 2.90 and 3 at 3.02 Å)", "S": "1 S at 2.16 Å and 6 Na (3 at 2.85 and 3 at 3.01 Å)"}, "shortest_distances_of_other_pairs_Å": {"Na–Na": 3.66}, "lowest_mixture_of_other_formulas": [{"formula": "Na2S2", "space_group": "P6_3/mmc", "share_of_atoms": 0.5, "formation_energy_eV_per_atom": -1.007, "structure_is_from": "the Materials Project"}, {"formula": "Na2Se2", "space_group": "P6_3/mmc", "share_of_atoms": 0.5, "formation_energy_eV_per_atom": -0.997, "structure_is_from": "the Materials Project"}], "energy_above_that_mixture_meV_per_atom": 6}, "structure": {"cell": {"a": 4.559, "c": 10.501}, "sites": [["Na", "1a", 0, 0, 0], ["Na", "1d", "1/3", "2/3", 0.5], ["Na", "2i", "2/3", "1/3", 0.2418], ["Se", "2g", 0, 0, 0.3837], ["S", "2h", "1/3", "2/3", 0.1028]], "relaxed_in": "r²SCAN", "before_relaxation": {"source": "a calculated one from the Open Quantum Materials Database", "space_group": "P-6m2", "cell": {"a": 4.592, "c": 10.428}, "sites": [["Na", "1a", 0, 0, 0], ["Na", "1d", "1/3", "2/3", 0.5], ["Na", "2i", "2/3", "1/3", 0.2423], ["Se", "2g", 0, 0, 0.3813], ["S", "2h", "1/3", "2/3", 0.1043]]}}, "notes_on_the_results": {"notes": ["Through its 6 S, Na1 shares edges with 12 Na, and corners with 6 Na (Na–S–Na 173°). Through its 6 Se, Na2 shares edges with 12 Na, and corners with 6 Na (Na–Se–Na 175°). Through its 3 Se and 3 S, Na3 shares edges with 12 Na, and corners with 6 Na (Na–S/Se–Na 173 to 175°).", "The relaxed crystal is itself among the listed phases, one from OQMD.", "No moments survive from a start with parallel spins.", "The band gap is direct, at Γ."]}, "run_times": {"relaxation_and_ground_state": ["The learned potential PET-MAD, first guess at the structure, which DFT may not use (8 atoms): 14 s on 4 vCPUs (AMD EPYC).", "r²SCAN single point, 2 runs (8 atoms): 13 s (256 k-points) and 19 s (75 k-points, spin-polarised) on 4 vCPUs (Intel Xeon).", "r²SCAN relaxation (8 atoms, 75 k-points, 5 steps): 12 s on 4 vCPUs (Intel Xeon).", "r²SCAN single point with band energies, 2 runs (8 atoms, 75 k-points): 8 s (bands at 3 k-points) and 15 s (bands at 45 k-points) on 4 vCPUs (Intel Xeon).", "Together these used 5.4 vCPU-minutes."]}}